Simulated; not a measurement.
{"formula": "Ca3PuBr8", "space_group": "R-3m", "property": "magnetic ground state among collinear orders", "method": {"name": "r²SCAN+rVV10", "program": "dft", "known_error": "On compounds of Ce, Yb and the actinides in our tests, it told rightly whether a magnet has a net moment or is an antiferromagnet in 29 of 41, and gave moments to 30 of 43 that have no magnetic order."}, "notes": ["The moments are spins alone, and a site's is that within a sphere whose radius is about 0.4 of its atom's shortest bond.", "The values with spin–orbit coupling rest on a further run, with no atom moved and the spins started along c. All the others leave it out. A small change in an actinide's spin doesn't show that the coupling matters little.", "A partly filled 5f shell has several states in r²SCAN, and a calculation can end in one that is up to 0.1 eV per atom above the lowest, with another gap and another ranking of the magnetic orders. In our tests, r²SCAN put plutonium's dihalides, Pu₂Cl₅ and Pu₂Br₅ 50 to 150 meV per atom below mixtures of the metal and the trihalide. That is doubtful, since a study of the phase diagram of Pu and PuCl₃ found no lower chloride (Los Alamos report LADC-5728).", "The moments on plutonium are the spins alone, without the orbital moment, which opposes the spin and is usually as large or larger. The real moments on plutonium, and their order, may be quite different, or they may vanish. With five 5f electrons plutonium's real moment is about 1 μB at most, and with six it is zero, so a larger spin here doesn't mean a larger real moment.", "r²SCAN puts the filled 5f levels of plutonium too high and the empty ones too low, so the real gap may be much wider than r²SCAN's, as it was by 1.5 to 2 eV in our tests of three dioxides.", "With spin–orbit coupling a gap in r²SCAN+rVV10 is usually too narrow, so it needn't be nearer the real one than the gap without."], "caution": "Some of these results are doubtful; see the notes after them.", "structure": {"cell": {"a": 8.582, "c": 18.539}, "sites": [["Ca", "9d", 0.5, 0, 0.5], ["Pu", "3b", 0, 0, 0.5], ["Br", "6c", 0, 0, 0.2502], ["Br", "18h", 0.1612, 0.8388, 0.0826]], "relaxed_in": "r²SCAN+rVV10", "starting_structure": "a calculated one from the Alexandria database"}, "values": {"magnetic_order": "ferromagnetic", "kind_of_order_is_decided_in_this_method": false, "net_moment_μB_per_formula_unit": 6.0, "magnetisation_T": 0.18, "site_moments_μB": {"Pu": 5.51}, "with_spin_orbit": {"sizes_of_spin_moments_μB": {"Pu": 5.34}, "net_spin_moment_μB_per_formula_unit": 5.86}, "without_it_on_the_same_k_points": {"sizes_of_spin_moments_μB": {"Pu": 5.51}, "net_spin_moment_μB_per_formula_unit": 6.0}, "list_of_orders": [{"order": "parallel spins", "energy_meV_per_magnetic_atom": 0}, {"order": "spins opposed in all of the Pu–Pu pairs at 7.92 Å", "energy_meV_per_magnetic_atom": 0.5}, {"order": "spins opposed in 1/3 of the Pu–Pu pairs at 7.92 Å", "energy_meV_per_magnetic_atom": 1.3}, {"order": "spins opposed in 2/3 of the Pu–Pu pairs at 7.92 Å", "energy_meV_per_magnetic_atom": 1.5}]}, "ground_state": {"method": "r²SCAN+rVV10", "program": "dft", "energy_above_hull_meV_per_atom": 23}, "notes_on_the_results": {"notes": ["By their coarse meshes of k-points, the list's energies can be several meV off.", "The magnetic order is undecided, since the lowest states are too close to rank with confidence. One of them has opposed spins and no net moment, and the values are for another. The spins lie 7.9 Å or more apart and hardly couple, so they would be paramagnetic at all but the lowest temperatures.", "This is the lowest state found from seven collinear starts. The list's distances and energies, per Pu, are from rougher runs with fewer k-points, on the structure relaxed from parallel spins. With the full k-points, and relaxed only where that promised a gain, the best other state lies 0.5 meV per Pu higher. The gap depends on the order: in r²SCAN+rVV10 and on the same k-points, another state, with opposed spins and no net moment, has a gap that is 0.11 eV wider."]}}